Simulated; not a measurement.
{"reaction": "Rh(thd)(CO)2 + H2 → RhH(CO)2 + Hthd", "what": "Exchange of thd in dicarbonyl(2,2,6,6-tetramethyl-3,5-heptanedionato)rhodium with H2, in the gas", "ligands": {"thd": "2,2,6,6-tetramethyl-3,5-heptanedionato", "CO": "carbonyl"}, "about": "Each species is calculated as one uncharged molecule in vacuum, in its lowest form found, whatever its form in a real solid, liquid or vapour. Molecules are chosen to fill series, and some have never been made.", "series": ["Exchange of X in Rh(CO)2X with H2, in the gas"], "method": {"program": "The DFT code, in Gaussian basis sets, with all electrons and scalar relativity (X2C).", "structures": "Shapes, conformers and spins were searched with the learned potential OrbMol-v2. The lowest few of each spin were then relaxed in PBE0-D3(BJ), which also gave the harmonic vibrations. That used x2c-TZVPPall on C and H, and the energies' basis on other atoms.", "energies": "Single points on those structures, each with a search for lower electronic states, in x2c-TZVPPall (quadruple zeta from K on) with added diffuse functions, and with no counterpoise correction. Open shells are unrestricted, and so is a singlet where that lowers it. Each species has the spin that is lowest in ωB97M-V, which is the main method. ωB97M(2) is a double hybrid. Its second-order term can fail badly for a partly filled d shell, above all in the first row.", "CCSD(T)": "On restricted Hartree–Fock orbitals, in x2c-TZVPPall, plus MP2's change on going to x2c-QZVPPall with added diffuse functions. Hf to Hg instead have cc-pwCVTZ-PP and cc-pwCVQZ-PP, with core potentials. The valence is correlated, with any shells just under it, and the rest is frozen. It isn't extrapolated to a complete basis.", "thermal_terms": "An ideal gas at 1 bar, of rigid rotors with PBE0-D3(BJ)'s unscaled harmonic vibrations. The entropy of modes under about 100 cm⁻¹ is damped by Grimme's formula. Only one conformer counts, so entropies and free energies of floppy molecules are rough. All the methods share these terms, and the spin–orbit shift.", "charges_and_bond_orders": "Intrinsic charges and spin populations come from the DFT code's own form of intrinsic atomic orbitals, and bond orders are Wiberg–Mayer indices in similar orbitals.", "spin_orbit_coupling": "Its shift is that of self-consistent two-component PBE0, in a triple-zeta basis with spin–orbit core potentials on heavy atoms. A light degenerate radical has its first-order lowering instead, and a free F, Cl or Br atom has its hydride's shift plus that lowering (an atom's from the DFT code's built-in PBE atom)."}, "check_against_measurements": "This reaction counts as unchecked, as the check had too few cases like it. On 30 measured exchange enthalpies (nearly all the mean, per ligand, of replacing all of a centre's halides, methyls or hydrides with HF or water), ωB97M-V is off by a mean of 5 kJ/mol (11%), and passes the marks that were set beforehand.", "check_of_the_search": "Of 139 random reactions that were searched again, with 2.5 times the effort and other random starts, 0 of 263 species and 2 of 32 saddles came out over 4 kJ/mol lower. The largest fall in a barrier was 41 kJ/mol (13%). The reaction enthalpies moved by a mean of 0.1 kJ/mol (0.04%). That leaves out 1 whose repeat hadn't ended.", "products_less_reactants": {"enthalpy_at_298_K_kJ_per_mol": {"ωB97M-V": 141.3, "PBE0-D3(BJ)": 137.9, "r²SCAN-D4": 159.8, "ωB97M(2)": 165.5, "CCSD(T)": 159.5}, "agreement": "The 5 values agree on its sign. They span 28 kJ/mol, or 20% of ωB97M-V's.", "its_parts_kJ_per_mol": {"ωB97M-V electronic energy": 132.8, "spin–orbit shift": 0.0, "PBE0-D3(BJ) zero-point energy": 13.7, "heating to 298 K": -5.2}, "PBE0-D3(BJ)_entropy_at_298_K_J_per_mol_K": 93, "ωB97M-V_Gibbs_energy_at_1_bar_kJ_per_mol": {"298 K": 113, "500 K": 93, "700 K": 74}, "D3(BJ)_dispersion's_part_of_PBE0's_value_kJ_per_mol": 14.3}, "barrier": {"path": "One step, in the reactant's spin, in which one molecule of the co-reactant binds to the centre, and passes a hydrogen to the leaving ligand's donor atom. No other mechanism was searched, and one may be faster. Oxidative addition followed by reductive elimination, a common path on a centre with d electrons to spare, wasn't searched.", "search": "It's the lowest found in 32 tries with the learned potential OrbMol-v2, refined in ωB97M-V. Only the potential's own saddle, which lies close by, was followed downhill to both sides.", "check_against_measurements": "This kind of step is unchecked, as the check had no such case. A check on 9 measured activation energies (of β-hydride elimination from alkyls of B, Al and Ga, and of the decay of SiH4, Si2H6 and GeH4) missed its marks, as only 5 gave a saddle in PBE0. With ωB97M-V added for such saddles, 9 of the same cases give one, and ωB97M-V is off by a mean of 10 kJ/mol (6.3%), and most on Si2H6, whose saddle lies under its products. Its changes between like molecules are 83% off, and too few are clear for a verdict.", "notes": ["PBE0-D3(BJ) gave no saddle here that could be followed down to both sides, so for this barrier the structures and vibrations of the saddle and the reactants are ωB97M-V's.", "In enthalpy the saddle lies below the separate products, so parting those takes more than this barrier."], "from_the_separate_reactants_to_the_saddle_without_tunnelling": {"enthalpy_at_298_K_kJ_per_mol": {"ωB97M-V": 119.2, "PBE0-D3(BJ)": 110.3, "r²SCAN-D4": 117.3, "ωB97M(2)": 127.0, "CCSD(T)": 126.4}, "agreement": "The 5 values agree on its sign. They span 17 kJ/mol, or 14% of ωB97M-V's.", "its_parts_kJ_per_mol": {"ωB97M-V electronic energy": 115.8, "spin–orbit shift": 0.0, "ωB97M-V zero-point energy": 9.6, "heating to 298 K": -6.2}, "ωB97M-V_entropy_at_298_K_J_per_mol_K": -100, "ωB97M-V_Gibbs_energy_at_1_bar_kJ_per_mol": {"298 K": 149, "500 K": 171, "700 K": 194}, "D3(BJ)_dispersion's_part_of_PBE0's_value_kJ_per_mol": -6.8}, "saddle_in_ωB97M-V_with_PBE0's_charges_and_orders": {"imaginary_wavenumber_cm⁻¹": 428, "breaking": [{"bond": "H–H", "length_Å": 0.88, "order": 0.57}, {"bond": "Rh–O", "length_Å": 2.969, "order": 0.03}], "forming": [{"bond": "O–H", "length_Å": 1.491, "order": 0.2}, {"bond": "Rh–H", "length_Å": 1.744, "order": 0.23}], "moving_hydrogen's_intrinsic_charge_e": 0.16, "centre's_intrinsic_charge_e": 0.44, "atoms_Å": "Rh 0.000 0.000 0.000; C 1.216 -4.441 -1.447; C 0.080 -4.173 -2.444; C -0.958 -5.287 -2.327; C 0.644 -4.155 -3.869; C -0.455 -2.768 -2.123; O 0.373 -1.843 -2.297; C -1.799 -2.607 -1.703; C -2.400 -1.452 -1.227; C -3.924 -1.364 -1.080; C -4.243 -1.026 0.382; C -4.399 -0.218 -1.984; C -4.661 -2.643 -1.470; O -1.807 -0.375 -0.868; H 1.665 -5.414 -1.651; H 0.841 -4.449 -0.421; H 1.985 -3.675 -1.528; H -1.780 -5.153 -3.032; H -1.371 -5.352 -1.320; H -0.483 -6.242 -2.554; H 1.399 -3.380 -3.974; H -0.146 -3.967 -4.599; H 1.096 -5.121 -4.100; H -2.435 -3.465 -1.810; H -3.774 -0.087 0.673; H -5.322 -0.927 0.513; H -3.893 -1.814 1.052; H -5.477 -0.088 -1.877; H -3.905 0.714 -1.719; H -4.185 -0.436 -3.032; H -5.734 -2.483 -1.359; H -4.471 -2.917 -2.508; H -4.384 -3.483 -0.832; C -0.761 -0.176 1.732; O -1.224 -0.279 2.757; C 1.649 0.427 0.723; O 2.669 0.675 1.154; H 0.707 0.366 -1.551; H 0.486 -0.463 -1.743"}}, "rates": {"method": "Transition-state theory for this one path, with no tunnelling or recrossing, for a free precursor molecule in 100 Pa of the co-reactant. It's capped where the step or its reverse would outrun the collisions of hard spheres 5 Å across. Oxidative addition followed by reductive elimination, a common path on a centre with d electrons to spare, wasn't searched. It's the forward rate alone, in the high-pressure limit, so a small molecule at a reactor's pressure can be far slower, and a surface far faster. The rates aren't checked against measurements, and an error of 10 kJ/mol changes one 8-fold at 300 °C. The methods share their entropies, whose error can be tenfold too, and isn't in the spread.", "200 °C": {"log10_of_the_rate_per_s": {"ωB97M-V": -8.6, "PBE0-D3(BJ)": -7.6, "r²SCAN-D4": -8.4, "ωB97M(2)": -9.4, "CCSD(T)": -9.4}, "spread_across_methods_in_powers_of_ten": 1.8, "in_ωB97M-V": {"set_by": "the saddle", "ΔH_kJ_per_mol": 117, "log10_of_the_prefactor_of_exp(−ΔH/RT)_per_s": 4.3}}, "300 °C": {"log10_of_the_rate_per_s": {"ωB97M-V": -6.3, "PBE0-D3(BJ)": -5.5, "r²SCAN-D4": -6.1, "ωB97M(2)": -7.0, "CCSD(T)": -6.9}, "spread_across_methods_in_powers_of_ten": 1.5, "in_ωB97M-V": {"set_by": "the saddle", "ΔH_kJ_per_mol": 116, "log10_of_the_prefactor_of_exp(−ΔH/RT)_per_s": 4.3}}, "400 °C": {"log10_of_the_rate_per_s": {"ωB97M-V": -4.7, "PBE0-D3(BJ)": -4.0, "r²SCAN-D4": -4.5, "ωB97M(2)": -5.3, "CCSD(T)": -5.2}, "spread_across_methods_in_powers_of_ten": 1.3, "in_ωB97M-V": {"set_by": "the saddle", "ΔH_kJ_per_mol": 115, "log10_of_the_prefactor_of_exp(−ΔH/RT)_per_s": 4.3}}}, "species": [{"species": "Rh(thd)(CO)2", "name": "dicarbonyl(2,2,6,6-tetramethyl-3,5-heptanedionato)rhodium", "formula": "C13H19O4Rh", "spin": "singlet", "spins_tried": ["singlet", "triplet"], "starts_relaxed": {"by the learned potential": 42, "by DFT, until clearly higher": 4}, "in_PBE0-D3(BJ)": {"bonds_to_the_centre": [{"ligand": "thd", "count": 1, "binds": "by 2 of its 2 possible donor atoms", "distances_Å": {"Rh–O": [2.017, 2.018]}, "sum_of_those_bonds'_orders": 0.64, "ligand's_intrinsic_charge_e": -0.5}, {"ligand": "CO", "count": 2, "distances_Å": {"Rh–C": 1.838}, "bond_order": 1.04, "relaxed_force_constant_N_per_m": 338, "ligand's_intrinsic_charge_e": -0.01}], "angles_degrees": {"C–Rh–C": [89], "C–Rh–O": [91, 180], "O–Rh–O": [89]}, "centre's_charge_e": {"intrinsic": 0.52, "Bader": 0.75}, "dipole_moment_D": 3.14, "highest_filled_level_eV": -6.8, "orbital_gap_eV": 5.41, "zero_point_energy_kJ_per_mol": 789.2, "entropy_at_298_K_J_per_mol_K": 606, "strongest_harmonic_infrared_bands_[cm⁻¹,km/mol]": [[1574, 508], [1630, 492], [2111, 857], [2175, 810], [3124, 196]], "atoms_Å": "Rh 0.000 0.000 0.000; C 0.873 -4.351 -1.585; C 0.103 -3.469 -2.572; C -0.922 -4.320 -3.310; C 1.078 -2.863 -3.585; C -0.512 -2.318 -1.779; O 0.343 -1.612 -1.164; C -1.891 -2.108 -1.765; C -2.543 -1.086 -1.074; C -4.063 -0.943 -1.126; C -4.376 0.444 -1.695; C -4.748 -2.002 -1.979; C -4.585 -1.036 0.311; O -1.974 -0.206 -0.360; H 1.371 -5.160 -2.123; H 0.200 -4.797 -0.849; H 1.626 -3.770 -1.054; H -1.484 -3.737 -4.043; H -1.629 -4.792 -2.625; H -0.405 -5.116 -3.849; H 1.834 -2.261 -3.083; H 0.554 -2.229 -4.304; H 1.578 -3.661 -4.139; H -2.500 -2.786 -2.333; H -4.014 0.538 -2.721; H -5.456 0.605 -1.701; H -3.910 1.224 -1.094; H -5.826 -1.830 -1.963; H -4.423 -1.959 -3.020; H -4.569 -3.009 -1.599; H -5.666 -0.886 0.320; H -4.374 -2.017 0.742; H -4.122 -0.277 0.941; C -0.316 1.468 1.060; O -0.520 2.376 1.714; C 1.800 0.184 0.325; O 2.915 0.291 0.520"}}, {"species": "H2", "name": "hydrogen", "formula": "H2", "smiles": "[H][H]", "spin": "singlet"}, {"species": "RhH(CO)2", "name": "dicarbonylhydridorhodium", "formula": "C2HO2Rh", "spin": "singlet", "spins_tried": ["singlet", "triplet"], "starts_relaxed": {"by the learned potential": 22, "by DFT, until clearly higher": 11}, "in_PBE0-D3(BJ)": {"bonds_to_the_centre": [{"ligand": "H", "count": 1, "distances_Å": {"Rh–H": 1.515}, "bond_order": 0.87, "relaxed_force_constant_N_per_m": 295, "ligand's_intrinsic_charge_e": -0.01}, {"ligand": "CO", "count": 2, "distances_Å": {"Rh–C": 1.893}, "bond_order": 0.87, "relaxed_force_constant_N_per_m": 237, "ligand's_intrinsic_charge_e": -0.06}], "angles_degrees": {"C–Rh–C": [154], "C–Rh–H": [82]}, "centre's_charge_e": {"intrinsic": 0.12, "Bader": 0.26}, "dipole_moment_D": 1.54, "highest_filled_level_eV": -6.61, "orbital_gap_eV": 3.95, "zero_point_energy_kJ_per_mol": 60.6, "entropy_at_298_K_J_per_mol_K": 331, "strongest_harmonic_infrared_bands_[cm⁻¹,km/mol]": [[164, 12], [416, 108], [2105, 1925], [2185, 63], [2248, 22]], "atoms_Å": "Rh 0.000 0.000 0.000; H 1.392 -0.580 -0.145; C 0.860 1.545 -0.677; O 1.507 2.430 -0.972; C -0.192 -1.450 1.201; O -0.146 -2.276 1.980"}}, {"species": "Hthd", "name": "2,2,6,6-tetramethyl-3,5-heptanedione (enol)", "formula": "C11H20O2", "smiles": "CC(C)(C)C(=O)/C=C(\\O)C(C)(C)C", "spin": "singlet"}], "run_times": ["search over shapes, conformers and spins, with the learned potential OrbMol-v2, 4 runs (2 to 37 atoms): 10 to 569 s each on 4 vCPUs (AMD EPYC).", "PBE0-D3(BJ) relaxations and vibrations, in the DFT code, 2 runs (33 to 37 atoms): 122 to 891 s each on 16 vCPUs (AMD EPYC).", "single points in four functionals, with PBE0's charges and bond orders, in the DFT code, 4 runs (33 to 39 atoms): 116 to 633 s each on 16 vCPUs (AMD EPYC).", "PBE0-D3(BJ) relaxations and vibrations, in the DFT code, 2 runs (2 to 6 atoms): 3 to 1,286 s each on 4 vCPUs (AMD EPYC).", "single points in four functionals, with PBE0's charges and bond orders, in the DFT code, 3 runs (2 to 6 atoms): 7 to 144 s each on 4 vCPUs (AMD EPYC).", "PBE0 single points without and with spin–orbit coupling, in the DFT code, 3 runs (37 to 39 atoms): 36 to 46 s each on 16 vCPUs (AMD EPYC).", "CCSD(T) in a triple-zeta basis, and MP2 in a quadruple-zeta one, in the DFT code, 3 runs (37 to 39 atoms): 228 to 283 s each on one H200.", "PBE0 single points without and with spin–orbit coupling, in the DFT code, 3 runs (2 to 6 atoms): 3 to 10 s each on 4 vCPUs (AMD EPYC).", "CCSD(T) in a triple-zeta basis, and MP2 in a quadruple-zeta one, in the DFT code, 2 runs (2 atoms): 3 s each on 4 vCPUs (AMD EPYC).", "CCSD(T) in a triple-zeta basis, and MP2 in a quadruple-zeta one, in the DFT code (6 atoms): 28 s on 8 vCPUs (AMD EPYC).", "PBE0 single points without and with spin–orbit coupling, in the DFT code (33 atoms): 37 s on 8 vCPUs (AMD EPYC).", "CCSD(T) in a triple-zeta basis, and MP2 in a quadruple-zeta one, in the DFT code (33 atoms): 82 s on one H100.", "search for the saddle point, with the learned potential OrbMol-v2 (39 atoms): 1,225 s on 4 vCPUs (AMD EPYC).", "PBE0-D3(BJ) saddle search and vibrations, in the DFT code (39 atoms): 352 s on 16 vCPUs (AMD EPYC).", "ωB97M-V saddle search, relaxations and vibrations, in the DFT code (39 atoms): 702 s on 32 vCPUs (AMD EPYC)."]}